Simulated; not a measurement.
{"material": "amorphous Co₇₇B₁₈Ta₅", "nominal_atomic_percent": {"B": 18.0, "Co": 77.0, "Ta": 5.0}, "how_its_cells_were_made": "The learned potential PET-OMat-S 1.0 cooled 4 melts of about 100 atoms (starting temperature 2500 to 2800 K) at 70 to 77 K/ps, with its pressure corrected to DFT's, to 45% of their starting temperature, and then to 300 K in a few ps. VASP, in r²SCAN at one k-point, with collinear spin from a ferromagnetic start, then relaxed each glass's atoms and volume at 0 K. So fast a quench leaves more disorder than a real glass has, and the composition may really crystallise or unmix.", "cell": "Number 3 of 4. One cell's values scatter about the glass's.", "atoms_in_the_cell": {"B": 18, "Co": 77, "Ta": 5}, "structure": {"method": "A learned potential's quench, relaxed in r²SCAN by VASP.", "cubic_cell_side_angstrom": 10.078, "positions_angstrom": {"B": [[5.77, 7.27, 3.19], [5.56, 4.95, 5.5], [9.7, 8.31, 2.68], [4.35, 1.45, 2.24], [3.43, 8.76, 1.29], [6.32, 8.55, 9.51], [2.97, 7.72, 5.97], [5.87, 6.73, 9.43], [7.67, 3.36, 8.56], [0.82, 8.24, 4.07], [1.05, 7.9, 8.34], [0.83, 4.95, 0.71], [7.63, 9.39, 8.72], [9.13, 2.26, 6.21], [3.68, 9.71, 8.36], [8.4, 5.34, 2.35], [4.52, 3.8, 9.24], [5.69, 9.16, 5.93]], "Co": [[4.18, 5.78, 8.73], [2.62, 0.31, 2.46], [7.89, 2.42, 0.23], [0.76, 4.41, 8.79], [9.46, 2.65, 8.22], [8.21, 9.87, 2.38], [6.41, 1.49, 2.62], [1.0, 8.28, 6.09], [7.54, 9.11, 6.57], [2.39, 9.71, 9.92], [5.98, 3.22, 4.47], [0.15, 2.32, 4.48], [1.92, 2.63, 2.97], [4.66, 0.26, 0.62], [5.63, 10.01, 8.17], [0.39, 2.8, 0.62], [5.98, 8.28, 1.45], [1.71, 0.08, 7.57], [4.7, 9.49, 2.94], [7.88, 1.04, 7.63], [8.25, 8.39, 0.49], [2.19, 5.29, 2.43], [9.8, 6.61, 9.18], [0.64, 0.61, 1.32], [8.84, 4.56, 0.22], [3.65, 1.78, 6.7], [2.3, 6.63, 4.42], [2.0, 0.94, 5.19], [7.63, 5.18, 5.51], [4.39, 8.12, 9.69], [7.83, 7.51, 2.81], [5.31, 7.78, 7.38], [7.35, 3.12, 6.55], [3.83, 9.59, 6.31], [2.81, 1.94, 0.9], [1.59, 8.2, 2.19], [9.47, 8.91, 8.01], [4.46, 5.56, 3.9], [6.94, 0.38, 0.29], [2.88, 7.9, 7.88], [5.9, 1.17, 5.95], [9.85, 0.41, 6.19], [2.68, 9.02, 4.28], [9.33, 0.64, 9.57], [8.3, 3.58, 3.99], [4.63, 7.79, 4.82], [1.24, 2.71, 6.63], [6.04, 2.21, 8.54], [4.16, 1.35, 4.29], [5.26, 2.67, 0.67], [4.25, 3.42, 2.72], [6.34, 5.77, 7.24], [5.06, 3.78, 7.18], [9.84, 6.55, 1.52], [10.08, 4.19, 2.48], [3.97, 5.95, 6.35], [6.61, 9.42, 4.1], [6.42, 4.62, 9.38], [8.53, 5.08, 7.98], [9.01, 1.96, 2.37], [3.78, 7.3, 2.51], [3.82, 1.67, 8.93], [0.37, 0.12, 3.56], [7.31, 6.23, 0.87], [2.75, 4.12, 0.24], [0.35, 8.65, 0.16], [8.94, 8.71, 4.7], [2.88, 3.87, 7.9], [7.59, 7.3, 8.51], [8.02, 1.21, 4.7], [9.01, 6.95, 6.6], [6.9, 7.3, 5.17], [1.52, 1.93, 8.93], [9.63, 4.26, 6.16], [6.7, 5.45, 3.44], [1.17, 4.4, 4.55], [7.0, 3.77, 1.89]], "Ta": [[4.85, 5.49, 1.21], [1.45, 5.87, 6.87], [9.68, 6.26, 4.22], [3.32, 3.75, 5.13], [2.22, 6.76, 0.12]]}}, "density": {"method": "The volume that VASP's r²SCAN gave after the learned potential's quench.", "known_error": "Against 31 measured amorphous metals it was 3% high on average, and its root-mean-square error in a change was 9%.", "g_per_cm3": 9.15}}